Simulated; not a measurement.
{"formula": "Ba2SeS", "space_group": "Pmmn", "property": "electric field gradients and quadrupole couplings", "method": {"name": "r²SCAN+rVV10", "program": "dft", "known_error": "In our tests on 74 crystals, 83 quadrupole couplings of various elements lay typically 10% from the measured ones, and within 25% four times in five, though small ones can be far off."}, "notes": ["The gradients are for atoms at rest. Vzz is the tensor's principal value of largest size. A coupling is the size of eQVzz/h, for the isotope's tabulated quadrupole moment Q (Stone, IAEA, INDC(NDS)-0833, 2021). A site's number counts its element's sites in the structure's order.", "The remaining notes are on the crystal's structure and ground state.", "The gap in r²SCAN+rVV10 is typically 20 to 30% too narrow, by our tests."], "structure": {"origin_choice": 2, "cell": {"a": 4.592, "b": 6.507, "c": 9.196}, "sites": [["Ba", "2a", 0.25, 0.25, 0.1181], ["Ba", "2a", 0.25, 0.25, 0.632], ["Se", "2b", 0.25, 0.75, 0.6264], ["S", "2b", 0.25, 0.75, 0.1232]], "relaxed_in": "r²SCAN+rVV10", "starting_structure": "a calculated one from the Open Quantum Materials Database"}, "values": {"sites": {"Ba1": {"Vzz_1e21_V_per_m2": 1.66, "asymmetry": 0.24, "isotope": "137Ba", "quadrupole_coupling_size_MHz": 9.48, "highest_NQR_line_MHz": 4.79}, "Ba2": {"Vzz_1e21_V_per_m2": -1.34, "asymmetry": 0.11, "isotope": "137Ba", "quadrupole_coupling_size_MHz": 7.63, "highest_NQR_line_MHz": 3.83}, "Se": {"Vzz_1e21_V_per_m2": -0.77, "asymmetry": 0.76}, "S": {"Vzz_1e21_V_per_m2": 0.45, "asymmetry": 0.47, "Vzz_axis": "along b (towards a neighbouring Ba)", "isotope": "33S", "quadrupole_coupling_size_MHz": 0.755, "highest_NQR_line_MHz": 0.391}}}, "ground_state": {"method": "r²SCAN+rVV10", "program": "dft", "energy_above_hull_meV_per_atom": 5, "magnetic_order": "none"}, "notes_on_the_results": {"notes": ["By Löwdin's projections, S's p orbital along the axis of Vzz holds 1.62 electrons, and the two across it 1.62 each on average. These counts move charge from anions to cations, so they compare only between sites with like neighbours, and to about 0.03 electron. In our tests an imbalance of under 0.2 electron followed the gradient poorly."]}, "run_times": {"this_property": ["r²SCAN+rVV10 single point with electric field gradients (8 atoms, 140 k-points): 17 s on 4 vCPUs (AMD EPYC).", "r²SCAN+rVV10 single point (8 atoms, 140 k-points): 21 s on 4 vCPUs (AMD EPYC).", "Together these used 2.5 vCPU-minutes."]}}